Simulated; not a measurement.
{"formula": "MoFe3", "space_group": "P4/mmm", "property": "Bader charges", "method": {"name": "r²SCAN, with Bader's analysis of the density", "program": "our DFT code", "known_error": "In our tests on over 100 crystals, our DFT code's and VASP's mean charges of an element differed by 0.01 e in the median, and by about 0.3 e at most, in perchlorates, where our DFT code's match a calculation with all the electrons."}, "notes": ["Sites are numbered by element in the order of the structure's list, and are given only where an element's atoms differ by 0.05 e or more.", "A Bader charge is not an oxidation state: in a salt it's usually smaller, and in an alloy it also counts how the atoms share the space.", "Our own script averages the atoms' charges, and gives any maximum of the density on a bond between two like atoms of a non-metal or metalloid to those atoms.", "Electrons between the atoms, as in an electride, count as an atom's unless the density has a maximum there.", "The remaining notes are on the crystal's structure and ground state.", "r²SCAN puts the magnetic metals Cr, Fe and Co too low in energy beside many of their compounds, so one that has been made can seem unstable, most of all where that element is among its competing phases.", "r²SCAN can give a metal moments that are too large, or that the real one lacks, and can choose the wrong order."], "structure": {"cell": {"a": 2.902, "c": 5.988}, "sites": [["Mo", "1a", 0, 0, 0], ["Fe", "1b", 0, 0, 0.5], ["Fe", "2h", 0.5, 0.5, 0.2661]], "relaxed_in": "r²SCAN", "starting_structure": "a calculated one from the Alexandria database"}, "values": {"mean_charges_e": {"Mo": 0.22, "Fe": -0.07}, "charges_of_unlike_sites_e": {"Fe1": 0.0, "Fe2": -0.11}, "mean_basin_volumes_Å3": {"Mo": 14.9, "Fe": 11.8}}, "ground_state": {"method": "r²SCAN", "program": "our DFT code", "energy_above_hull_meV_per_atom": 99, "magnetic_order": "ferromagnetic"}, "run_times": {"this_property": ["Our DFT code, r²SCAN single point with Bader charges (4 atoms, 4,096 k-points, spin-polarised): 2.1 min on 4 vCPUs (Intel Xeon)."]}}